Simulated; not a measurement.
{"formula": "Ca6RhTe2", "space_group": "P-62m", "property": "relaxed structure and formation energy", "method": {"name": "r²SCAN+rVV10", "program": "dft"}, "notes": ["A learned potential took the relaxation's first steps, and DFT finished it. No distortion of lower symmetry was looked for, except any that an order of spins or orbitals brings, so the crystal may be unstable against one.", "The values with spin–orbit coupling rest on a further run, with no atom moved. All the others leave it out.", "The hull is built from a list of measured and predicted phases of these elements, in the same method. Most of those were relaxed by a learned potential and then loosely by DFT, which in a few left the potential's cell as it was.", "In our tests the cohesive energies of 22 transition metals missed by 0.4 eV per atom on average, and a compound carries its elements' errors in proportion.", "The states at the Fermi level are averaged over about 0.1 eV.", "A label such as Ca1 counts that element's sites, in the structure's order.", "The formation energy is relative to fcc Ca, fcc Rh and trigonal Te.", "Our list of phases has no other structure of this formula, so none was compared."], "structure": {"cell": {"a": 8.309, "c": 4.456}, "sites": [["Ca", "3f", 0.3956, 0, 0], ["Ca", "3g", 0.764, 0, 0.5], ["Rh", "1a", 0, 0, 0], ["Te", "2d", "1/3", "2/3", 0.5]], "relaxed_in": "r²SCAN+rVV10", "before_relaxation": {"source": "a calculated one from the Alexandria database", "space_group": "P-62m", "cell": {"a": 8.395, "c": 4.472}, "sites": [["Ca", "3f", 0.3927, 0, 0], ["Ca", "3g", 0.7637, 0, 0.5], ["Rh", "1a", 0, 0, 0], ["Te", "2d", "1/3", "2/3", 0.5]]}}, "values": {"formation_energy_eV_per_atom": -0.888, "energy_above_hull_meV_per_atom": 95, "cohesive_energy_eV_per_atom": 3.57, "band_gap_eV": 0.0, "states_at_fermi_level_per_eV_per_atom": 0.28, "unenhanced_sommerfeld_coefficient_mJ_per_K2_per_mol_of_atoms": 0.65, "density_g_per_cm3": 3.73, "volume_Å3_per_atom": 29.6, "magnetic_order": "none", "formation_energy_with_spin_orbit_eV_per_atom": -0.883, "band_gap_with_spin_orbit_eV": 0.0, "states_at_fermi_level_with_spin_orbit_per_eV_per_atom": 0.28, "dimensions_of_bonding": 3, "is_polar": false, "nearest_neighbours_Å": {"Ca–Rh": 2.97, "Ca–Te": 3.25}, "neighbours": {"Ca1": "1 Rh at 3.29 Å, 4 Te at 3.39 Å and 6 Ca (4 at 3.63 and 2 at 3.79 Å)", "Ca2": "2 Rh at 2.97 Å, 2 Te at 3.25 Å and 8 Ca (2 at 3.40, 4 at 3.63 and 2 at 3.79 Å)", "Rh": "9 Ca (6 at 2.97 and 3 at 3.29 Å) [tricapped trigonal prism]", "Te": "9 Ca (3 at 3.25 and 6 at 3.39 Å)"}, "lowest_mixture_of_other_formulas": [{"formula": "CaTe", "space_group": "Fm-3m", "share_of_atoms": 0.444, "formation_energy_eV_per_atom": -1.927, "structure_is_from": "the Materials Project"}, {"formula": "Ca5Rh", "space_group": "Pnma", "share_of_atoms": 0.333, "formation_energy_eV_per_atom": -0.195, "structure_is_from": "the Materials Project"}, {"formula": "Ca3Rh", "space_group": "Pnma", "share_of_atoms": 0.222, "formation_energy_eV_per_atom": -0.278, "structure_is_by_analogy": true}], "energy_above_that_mixture_meV_per_atom": 95}, "notes_on_the_results": {"notes": ["Through its 4 Te, Ca1 shares edges with 8 Ca, and corners with 16 Ca (Ca–Te–Ca 66 to 139°). Through its 2 Te, Ca2 shares edges with 2 Ca, and corners with 12 Ca (Ca–Te–Ca 66 to 139°). That count leaves out Rh.", "No lower state came from starting with parallel or opposed spins. The relaxation ended with a net 0.08 μB in its cell of 9 atoms, which counts as only a trace, so the final run had no spin."], "on_the_method": {"known_error": "On compounds with a large volume per atom in our tests, it missed measured formation enthalpies by 0.06 eV per atom and volumes by 1.7% on average. Its competing phases and elements may have used any of our builds. Put on one zero, their energies agreed within 0.13 meV per atom in nine of ten, but about one magnetic run in fifty ended in another state."}}, "run_times": {"relaxation_and_ground_state": ["The learned potential PET-MAD, first guess at the structure, which DFT may not use (9 atoms): 12 s on 4 vCPUs (Intel Xeon).", "r²SCAN+rVV10 single point, 7 runs (9 atoms): from 15 s (200 k-points, light settings) to 71 s (54 k-points, spin-polarised) on 4 vCPUs (Intel Xeon), summing to 4.1 min.", "r²SCAN+rVV10 single point, 5 runs (spin-polarised, light settings): from 33 s (9 atoms, 200 k-points) to 2.5 min (18 atoms, 144 k-points) on 16 vCPUs (Intel Xeon), summing to 8.3 min.", "r²SCAN+rVV10 relaxation, 2 runs (9 atoms, 225 k-points, spin-polarised, 4 steps): 24 to 28 s each on 16 vCPUs (Intel Xeon).", "r²SCAN+rVV10 single point with band energies (9 atoms, 225 k-points, bands at 98 k-points): 16 s on 16 vCPUs (Intel Xeon).", "r²SCAN+rVV10 single point with density of states (9 atoms, 112 k-points, 896-point k-mesh for the density of states): 8 s on 16 vCPUs (Intel Xeon).", "r²SCAN+rVV10+SOC single point with density of states (9 atoms, 112 k-points, 896-point k-mesh for the density of states): 47 s on 16 vCPUs (Intel Xeon).", "Together these used 3.1 vCPU-hours."]}}